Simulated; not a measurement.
{"formula": "RbBiCrCl6", "space_group": "C2", "property": "orbital make-up of the electronic states", "method": {"name": "r²SCAN+U+rVV10 (U = 1 eV on Cr), with Löwdin's projections of the states", "program": "our DFT code", "known_error": "In our tests on eleven compounds of Cr to Ni, VASP's U, which acts on other orbitals than our DFT code's, gave the d states 1 to 9 points more of the valence edge, in one made the lowest empty state another band's, and moved the d states' centre up by up to 0.4 eV and the anion's p down by up to 0.6 in the five where those were compared, while another choice of orbitals often changes a share by 10 to 60% of itself."}, "notes": ["Our DFT code projects the states on free atoms' orbitals, made orthogonal by Löwdin's method, and our own script averages over energy, so counts and shares are approximate.", "A shell's centre is the mean energy of the middle 80% of its filled states, over all its element's atoms, and its marks are the means around their 10% and 90% points. Its count includes its share of the bonds, so a formally empty shell has one too.", "Energies are from the valence-band top, and states are counted down to −17 eV. A shell may have gaps between its marks, so its centre is a mean and needn't be a level. Weight in a distant band can pull a mark far out, and the centre too.", "The U lowers the filled states of the shell that it acts on and raises the empty ones, so these figures depend on its size.", "The shares of the highest filled and the lowest empty state are means over any states that are degenerate with them. Those within 0.3 eV can differ, since a flatter band nearby can outweigh that state.", "The rest of the states lies in shells that aren't named, such as most elements' outer s, or in no orbital, as between the atoms. Most metals' empty p shells aren't projected on, so their neighbours' counts and shares take in part of that weight.", "These states are calculated without spin–orbit coupling, which would split Bi 6p and Rb 4p.", "The remaining notes are on the crystal's structure and ground state.", "In our tests on five chlorides and bromides, the gap in r²SCAN with a U was up to 1.5 eV too narrow.", "With spin–orbit coupling a gap in r²SCAN+U+rVV10 is usually too narrow, so it needn't be nearer the real one than the gap without.", "r²SCAN+U+rVV10 can choose the wrong magnetic order, or give one to a crystal that really has none."], "caution": "The crystal's structure or ground state is in some doubt; see the notes after the results.", "values": {"filled_shells": {"Rb 4p": {"electrons_per_atom": 6.0, "centre_eV": -10.49, "lower_mark_eV": -10.6, "upper_mark_eV": -10.4}, "Bi 6s": {"electrons_per_atom": 2.0, "centre_eV": -10.47, "lower_mark_eV": -14.4, "upper_mark_eV": -3.0}, "Bi 6p": {"electrons_per_atom": 1.8, "centre_eV": null, "lower_mark_eV": null, "upper_mark_eV": -4.0}, "Cr 3d": {"electrons_per_atom": 4.6, "centre_eV": -1.87, "lower_mark_eV": -4.5, "upper_mark_eV": -0.2}, "Cl 3p": {"electrons_per_atom": 5.5, "centre_eV": -3.54, "lower_mark_eV": -5.1, "upper_mark_eV": -2.4}}, "shares_within_0.3_eV_of_the_valence_band_top_percent": {"Cr 3d": 70, "Cl 3p": 24, "Bi 6p": 1, "the rest": 5}, "shares_within_0.3_eV_of_the_conduction_band_bottom_percent": {"Cr 3d": 68, "Cl 3p": 21, "Bi 6p": 4, "the rest": 7}, "shares_of_the_highest_filled_state_percent": {"Cr 3d": 69, "Cl 3p": 27, "the rest": 4}, "shares_of_the_lowest_empty_state_percent": {"Cr 3d": 67, "Cl 3p": 17, "Bi 6p": 7, "the rest": 9}, "other_spins_edge_below_the_valence_band_top_eV": 1.9, "other_spins_edge_above_the_conduction_band_bottom_eV": 0.95, "top_and_bottom_have_opposite_spins": false}, "structure": {"cell": {"a": 6.974, "b": 11.622, "c": 6.962, "beta": 92.7}, "sites": [["Rb", "2a", 0, 0, 0], ["Bi", "2b", 0, 0.3382, 0.5], ["Cr", "2b", 0, 0.6759, 0.5], ["Cl", "4c", 0.1258, 0.5294, 0.7141], ["Cl", "4c", 0.169, 0.8205, 0.6951], ["Cl", "4c", 0.1878, 0.1971, 0.738]], "relaxed_in": "r²SCAN+U+rVV10 (U = 1 eV on Cr)", "starting_structure": "a calculated one from the Alexandria database"}, "ground_state": {"method": "r²SCAN+U+rVV10", "program": "our DFT code", "energy_above_hull_meV_per_atom": 51, "magnetic_order": "ferromagnetic", "kind_of_order_is_decided_in_this_method": false}, "notes_on_the_results": {"notes": ["Part of Bi 6p lies far down, among the s bands, which pull its lower mark down to −15.8 eV, and can pull its centre too, which comes out at −6.29 eV, so neither is given as a value.", "The highest energy at which Rb 4p holds most of the states is −10.38 eV, and the next band begins 5.00 eV above that.", "The remaining notes are on the crystal's structure and ground state.", "The magnetic order is undecided, since the lowest states are too close to rank with confidence.", "The gap depends on the order: in r²SCAN+U+rVV10 and on the same k-points, another state, with opposed spins and no net moment, has a gap that is 0.11 eV wider.", "The electrons with a U may settle in several states, and this is the lowest that a search found in this cell."]}, "run_times": {"this_property": ["Our DFT code, r²SCAN+U+rVV10 single point with density of states (9 atoms, 100 k-points, 800-point k-mesh for the density of states, spin-polarised): 2.2 min on 16 vCPUs (Intel Xeon)."]}}